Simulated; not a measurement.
{"formula": "In3AsS3", "space_group": "Cm", "property": "electronic permittivity and Born charges", "method": {"name": "HSE06 perturbation theory, with the ions held, on the structure from r²SCAN+rVV10", "program": "dft", "known_error": "In our tests of HSE06 on 19 crystals without moments, the electronic permittivity was typically 2% from the measured one, and at worst 35% too low."}, "notes": ["Those differ slightly, which adds to the error of any difference between the runs, and can by itself fail a check.", "The indices and the reflectance, at normal incidence, hold well below the gap and above the vibrations, and the polarisability is by Clausius and Mossotti's relation. A single permittivity is a mean over directions, and the single index and the reflectance follow from the mean electronic permittivity. The principal indices are listed lowest first, and the birefringence is their spread.", "Tensors have x along a and y in the plane of a and b, and a Born tensor is that of the atom at its site's listed position, with a row for each direction of the field. An element's sites are numbered in the structure's order.", "The structure's stability wasn't tested in HSE06."], "caution": "Some of these results are doubtful; see the notes after them.", "values": {"electronic_permittivity": 6.3, "refractive_index": 2.51, "principal_refractive_indices": [2.44, 2.518, 2.568], "birefringence": 0.127, "reflectance_below_the_gap": 0.185, "electronic_polarisability_Å3_per_formula_unit": 29.2, "electronic_permittivity_tensor": [[6.28, 0, -0.14], [0, 6.59, 0], [-0.14, 0, 6.02]], "born_charges_e": [{"site": "In1", "mean": 2.63, "tensor": [[2.31, 0, 0.54], [0, 2.87, 0], [-0.61, 0, 2.7]]}, {"site": "In2", "mean": 2.73, "tensor": [[3.38, 0, -0.18], [0, 2.89, 0], [-0.03, 0, 1.93]]}, {"site": "In3", "mean": 2.74, "tensor": [[2.45, 0, -0.62], [0, 2.86, 0], [0.32, 0, 2.92]]}, {"site": "As", "mean": -1.87, "tensor": [[-1.79, 0, -0.02], [0, -2.12, 0], [0.04, 0, -1.71]]}, {"site": "S1", "mean": -1.77, "tensor": [[-2.75, 0, 0.29], [0, -1.08, 0], [0.29, 0, -1.47]]}, {"site": "S2", "mean": -2.15, "tensor": [[-2.47, 0, -0.47], [0, -2.62, 0], [-0.57, 0, -1.36]]}, {"site": "S3", "mean": -2.31, "tensor": [[-1.12, 0, 0.47], [0, -2.8, 0], [0.57, 0, -3.01]]}]}, "structure": {"cell": {"a": 13.635, "b": 4.058, "c": 7.06, "beta": 101.59}, "sites": [["In", "2a", 0, 0, 0], ["In", "2a", 0.2192, 0, 0.7627], ["In", "2a", 0.4801, 0, 0.4857], ["As", "2a", 0.4142, 0, 0.8036], ["S", "2a", 0.1797, 0, 0.0798], ["S", "2a", 0.6669, 0, 0.5459], ["S", "2a", 0.917, 0, 0.2902]], "relaxed_in": "r²SCAN+rVV10", "starting_structure": "a calculated one, made by putting other elements into a structure from the Materials Project or the Crystallography Open Database and relaxing it with the learned potential PET-OMat"}, "ground_state": {"method": "r²SCAN+rVV10", "program": "dft", "energy_above_hull_meV_per_atom": 73, "magnetic_order": "none"}, "notes_on_the_results": {"notes": ["The field's k-mesh was a little too coarse. So HSE06's response is corrected by two thirds of the change that r²SCAN shows from that mesh to a converged one, since HSE06's electronic permittivity changed by about that share in our tests. Uncorrected, the mean electronic permittivity is 6.25.", "Where the gap without exact exchange is narrow or closed, as it is here, HSE06's electronic permittivity can be far off.", "The remaining notes are on the crystal's structure and ground state.", "At its size, the gap in r²SCAN+rVV10 is typically 20 to 40% too narrow, by our tests, and can be under half the real one."]}, "run_times": {"this_property": ["HSE06 single point (7 atoms, 48 k-points): 24 s on 16 vCPUs (AMD EPYC).", "HSE06 DFPT permittivity and Born charges with their ground state (7 atoms, 48 k-points): 12 min on 16 vCPUs (AMD EPYC).", "HSE06 DFPT permittivity and Born charges with their ground state (7 atoms, 225 k-points): 34 min on 32 vCPUs (AMD EPYC).", "r²SCAN DFPT permittivity and Born charges with their ground state, 2 runs (7 atoms): 54 s (48 k-points) and 2.5 min (225 k-points) on 16 vCPUs (AMD EPYC).", "r²SCAN DFPT permittivity and Born charges with their ground state (7 atoms, 128 k-points, further k-points of its own for the field's response): 1.7 min on 16 vCPUs (AMD EPYC).", "Together these used 23 vCPU-hours."]}}